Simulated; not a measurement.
{"formula": "Sc3IrO7", "space_group": "C222_1", "property": "piezoelectric response", "method": {"name": "r²SCAN, from the Berry phases and stresses of strained cells, the Born charges and the vibrations at Γ, at 0 K", "program": "dft", "known_error": "In our tests of r²SCAN on three crystals like wurtzite, d₃₃ was 2 to 20% from the measured one, and a soft crystal's coefficients, or those whose electrons' and atoms' parts largely cancel, can be much further off; none of those tests was on a magnet."}, "notes": ["The coefficients are the independent ones of one domain, in Voigt's notation, with x along a and y in the plane of a and b. e is for a held strain, and d for a free crystal. Both change sign in the inverted crystal.", "The values leave out spin–orbit coupling.", "The remaining notes are on the crystal's structure and ground state.", "The magnetic orders were compared without spin–orbit coupling, which is strong on Ir, and can change which is lowest.", "r²SCAN can choose the wrong magnetic order, or give one to a crystal that really has none."], "caution": "The crystal's structure or ground state is in some doubt; see the notes after the results.", "values": {"largest_longitudinal_e_C_per_m2": null, "largest_longitudinal_d_pC_per_N": null, "largest_shear_d_pC_per_N": null, "size_of_hydrostatic_d_pC_per_N": null, "largest_longitudinal_g_mV_m_per_N": null, "largest_thickness_coupling_k2_percent": null, "largest_shear_thickness_coupling_k2_percent": null, "largest_clamped_film_e31f_C_per_m2": null, "largest_harvesting_figure_GPa": null, "e_C_per_m2": null, "d_pC_per_N": null}, "structure": {"cell": {"a": 7.155, "b": 9.945, "c": 6.954}, "sites": [["Sc", "4a", 0.034, 0, 0], ["Sc", "8c", 0.2325, 0.2648, 0.7546], ["Ir", "4a", 0.5014, 0, 0], ["O", "4b", 0, 0.1316, 0.25], ["O", "4b", 0, 0.5849, 0.25], ["O", "4b", 0, 0.8605, 0.25], ["O", "8c", 0.1943, 0.3695, 0.0352], ["O", "8c", 0.2104, 0.3756, 0.4725]], "relaxed_in": "r²SCAN", "starting_structure": "a calculated one from the Alexandria database"}, "ground_state": {"method": "r²SCAN", "program": "dft", "energy_above_hull_meV_per_atom": 62, "magnetic_order": "antiferromagnetic"}, "notes_on_the_results": {"notes": ["No reliable coefficients were found. With the atoms free, the lowest eigenvalue of the elastic constants, which counts a shear's constant twice, is −53.7 GPa, and still −31.6 GPa with the vibrations and strains stiffened by their likely error, so in this method the structure is mechanically unstable. The lowest eigenvalue belongs to the strain ε₆, with x along a and y in the plane of a and b. What the strained cells gave in r²SCAN follows. Those numbers are for a cell that is held in this shape, and don't count as results. Elastic constants, with the atoms free and no field: C₁₁ = 232, C₁₂ = 82.1, C₁₃ = 137, C₂₂ = 344, C₂₃ = 120, C₃₃ = 344, C₄₄ = 82.2, C₅₅ = 96.8 and C₆₆ = −26.9 GPa. Piezoelectric stress coefficients, with x along a and y in the plane of a and b: e₁₄ = −0.06, e₂₅ = −0.66 and e₃₆ = −0.62 C/m².", "The remaining notes are on the crystal's structure and ground state.", "The ground state's band edges weren't searched for again with spin–orbit coupling, so its gap with that may be too wide.", "Without a U, the gap in r²SCAN of a compound with moments on an open d shell can be several times too narrow.", "By the formula's charges, its Ir has four 5d electrons, and in an octahedron spin–orbit coupling usually leaves such an ion with no moment (J = 0). So the real crystal may well have no moments on Ir, and no order of them. In our tests K₂OsBr₆ and Ba₂YIrO₆ kept their moments even with the coupling, though both are really non-magnetic (Warzanowski et al., doi:10.1103/PhysRevB.108.125120, 2023; and Hammerath et al., arXiv:1707.06027, 2017)."]}, "run_times": {"this_property": ["r²SCAN finite-difference Γ-point phonons with their ground state (44 atoms, 90 k-points, spin-polarised): 34 min on 16 vCPUs (AMD EPYC).", "r²SCAN single point with Berry-phase polarisation, 41 runs (44 atoms, spin-polarised): from 54 s to 3.5 min (both of those: 144 k-points) on 16 vCPUs (AMD EPYC), summing to 99 min.", "HSE06 single point (44 atoms, 24 k-points, spin-polarised): 2.3 min on 16 vCPUs (AMD EPYC).", "HSE06 DFPT permittivity and Born charges with their ground state (44 atoms, 24 k-points, further k-points of its own for the field's response, spin-polarised): 17 min on 32 vCPUs (AMD EPYC).", "Together these used 45 vCPU-hours."]}}